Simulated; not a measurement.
{"material": "amorphous C₉₄H₆ at 2.896 g/cm³", "family": "covalent amorphous films", "design": {"base": "C", "second": "H", "second_percent": 6, "third": null, "third_percent": 0, "fourth": null, "fourth_percent": 0, "packing": 86}, "nominal_atomic_percent": {"C": 94.0, "H": 6.0}, "method": "One cell of this glass, which learned potentials quenched from the melt and DFT then relaxed. One cell's values scatter about the glass's. Springs hindered gas molecules from forming while it was hot, and where there is Si they also hinder any O from bonding to C or H. The density is an input. So fast a quench leaves far more dangling bonds than a real film has, and the composition may really crystallise or unmix. VASP then calculated the cells in r²SCAN+rVV10 at one k-point, without spin. A cell counts as relaxed if no force is over 0.15 eV/Å. A learned potential proposes how the ions follow a strain or a field, and directions in which it slides are pinned. That can leave one cell's modulus a fifth too high. The moduli are Voigt's averages, an upper bound. Neighbours are counted within 0.4 Å of the sum of their covalent radii but not across four-membered rings, and their means are over the atoms other than hydrogen. The mean bond length averages each kind of bond's median, and leaves out bonds to hydrogen. The formation energy is from the elements' crystals and molecules, whose runs had their own cutoff and k-meshes, with no correction. The electrons' responses are plain r²SCAN's. The spectrum is of independent electrons on a finer mesh, with the empty bands raised by HSE06's shift. The index is at 633 nm, from ε∞ in a finite field, with that spectrum's dispersion. A defect's absorption can pull a cell's index below √ε∞.", "check_against_measurements": {"summary": "Against measurements on deposited films, at their measured densities, this method's mean error, and its root-mean-square error in a change, were: Young's modulus 15% high and 31% (9 cases, and 4 with no value); index 31% high and 76% (10 cases, and 7 with no value); dielectric constant κ 4% low and 23% (13 cases, and 1 with no value). Over amorphous materials of all sorts, they were 1% high and 2% for 50 bond lengths, and 1% high and 13% for 53 coordination numbers. The index did no better than predicting no change. No formation energy or thermal conductivity was compared.", "properties": {"Young's modulus": {"bar": "missed, with an error in a change of 31%, against a bar of 22% and 143% for predicting no change", "least_change_taken_as_resolved": "37%"}, "dielectric constant κ": {"bar": "missed, with an error in a change of 23%, against a bar of 15% and 40% for predicting no change", "least_change_taken_as_resolved": "27%"}, "mean bond length": {"bar": "missed, with an error in a change of 2.7% among films, against a bar of 2% and 22% for predicting no change", "least_change_taken_as_resolved": "4%"}, "mean coordination number": {"bar": "missed, with an error in a change of 13% (15% among films), against a bar of 10% and 69% for predicting no change", "least_change_taken_as_resolved": "17%"}}, "failed": {"refractive index": "an error in a change of 76%, against a bar of 3.5% and 18% for predicting no change"}}, "atoms_in_the_cell": {"C": 96, "H": 6}, "density_g_per_cm3": 2.896, "youngs_modulus_gpa": 589.548, "mean_coordination": 3.542, "mean_bond_length_angstrom": 1.518, "formation_energy_ev_per_atom": 0.543, "pressure_gpa": 3.956, "bulk_modulus_gpa": 313.584, "shear_modulus_gpa": 248.406, "hse06_gap_between_levels_at_gamma_ev": 0.334, "failures": ["It gave no response to a field. Its gap in r²SCAN is under 0.25 eV, which is too narrow for a finite field."], "structure_from_the_learned_potential": {"cubic_cell_side_angstrom": 8.727, "positions_angstrom": {"C": [[4.488, 5.923, 2.134], [7.568, 3.82, 2.468], [2.729, 7.055, 4.371], [8.08, 1.461, 2.755], [5.067, 5.406, 4.772], [3.35, 5.136, 1.652], [8.475, 5.67, 0.949], [5.632, 7.571, 3.552], [0.788, 2.033, 6.131], [2.662, 1.706, 0.618], [1.75, 6.004, 6.519], [8.032, 2.421, 0.43], [3.188, 6.383, 6.587], [8.407, 2.669, 1.883], [6.703, 1.335, 7.284], [3.881, 2.668, 2.466], [8.368, 6.73, 1.986], [2.434, 8.245, 5.37], [1.605, 2.273, 3.403], [3.501, 0.143, 7.723], [1.711, 4.784, 4.024], [6.102, 1.172, 1.18], [1.023, 5.099, 0.743], [2.978, 2.72, 3.686], [6.125, 4.078, 2.073], [4.336, 3.764, 0.262], [1.37, 4.734, 6.604], [8.109, 8.067, 3.731], [0.031, 4.339, 5.989], [7.589, 5.39, 5.762], [8.407, 3.036, 6.707], [2.117, 5.719, 1.421], [7.107, 7.418, 1.715], [4.415, 7.208, 2.629], [7.527, 5.661, 4.2], [8.713, 3.106, 8.218], [3.706, 4.121, 7.657], [3.018, 4.132, 4.039], [5.807, 3.518, 6.337], [6.037, 4.941, 6.016], [3.482, 2.365, 6.107], [7.189, 7.679, 6.642], [5.775, 7.222, 6.955], [0.733, 7.79, 1.821], [6.597, 7.149, 0.463], [0.839, 8.188, 0.388], [5.176, 8.46, 4.707], [5.868, 1.899, 3.749], [3.544, 1.731, 4.802], [0.336, 0.176, 2.891], [8.141, 1.948, 4.155], [2.171, 3.776, 7.45], [4.046, 5.606, 7.529], [5.76, 5.448, 2.467], [2.916, 0.336, 2.902], [6.1, 6.068, 3.789], [3.628, 1.255, 1.797], [6.786, 8.247, 2.874], [8.556, 6.617, 3.571], [0.469, 4.016, 4.499], [4.559, 8.613, 8.624], [2.688, 1.303, 8.042], [8.063, 6.653, 6.383], [5.159, 3.195, 3.125], [5.599, 7.702, 8.348], [4.413, 4.296, 4.076], [1.132, 2.914, 2.17], [1.891, 6.883, 2.298], [1.636, 0.8, 3.37], [7.327, 5.847, 0.122], [2.196, 2.309, 6.904], [7.669, 0.271, 6.799], [3.948, 6.415, 5.225], [4.781, 0.658, 1.06], [7.999, 4.382, 3.62], [3.401, 3.659, 1.404], [0.705, 6.954, 6.314], [5.657, 4.097, 0.548], [1.276, 3.797, 8.697], [4.884, 1.052, 4.449], [3.414, 7.992, 6.53], [6.93, 2.531, 6.298], [6.989, 2.112, 4.795], [6.298, 5.027, 8.381], [4.693, 7.644, 5.825], [1.083, 8.251, 6.023], [2.637, 0.633, 4.472], [6.894, 1.611, 0.103], [6.648, 1.066, 2.594], [2.049, 3.008, 1.032], [0.265, 0.6, 6.335], [0.683, 2.522, 4.582], [1.462, 6.234, 3.723], [3.074, 7.618, 2.929], [4.42, 3.234, 6.622], [5.543, 5.698, 7.223]], "H": [[3.926, 6.047, 8.511], [1.81, 7.937, 8.709], [0.682, 0.516, 0.251], [5.689, 0.999, 7.12], [0.098, 7.669, 8.525], [7.918, 8.413, 4.718]]}}, "structure_relaxed_by_dft": {"cubic_cell_side_angstrom": 8.727, "positions_angstrom": {"C": [[4.49, 5.938, 2.123], [7.565, 3.823, 2.472], [2.725, 7.058, 4.363], [8.088, 1.456, 2.761], [5.06, 5.4, 4.767], [3.351, 5.15, 1.651], [8.498, 5.68, 0.935], [5.64, 7.564, 3.562], [0.796, 2.031, 6.141], [2.635, 1.703, 0.641], [1.749, 5.991, 6.49], [8.049, 2.424, 0.439], [3.176, 6.382, 6.58], [8.412, 2.682, 1.897], [6.711, 1.343, 7.296], [3.879, 2.669, 2.469], [8.384, 6.733, 1.985], [2.431, 8.234, 5.377], [1.612, 2.268, 3.424], [3.487, 0.146, 7.734], [1.685, 4.753, 3.95], [6.106, 1.179, 1.184], [1.032, 5.115, 0.72], [2.991, 2.71, 3.704], [6.118, 4.083, 2.074], [4.339, 3.753, 0.254], [1.379, 4.723, 6.59], [8.122, 8.063, 3.735], [0.042, 4.333, 5.984], [7.588, 5.389, 5.759], [8.412, 3.035, 6.708], [2.131, 5.746, 1.391], [7.11, 7.41, 1.718], [4.413, 7.203, 2.647], [7.53, 5.659, 4.201], [8.718, 3.115, 8.22], [3.707, 4.119, 7.65], [3.017, 4.132, 4.036], [5.823, 3.531, 6.359], [6.048, 4.945, 6.021], [3.501, 2.321, 6.142], [7.185, 7.686, 6.628], [5.769, 7.228, 6.948], [0.729, 7.802, 1.811], [6.625, 7.161, 0.452], [0.816, 8.195, 0.376], [5.188, 8.458, 4.716], [5.872, 1.887, 3.737], [3.567, 1.703, 4.827], [0.341, 0.179, 2.889], [8.14, 1.926, 4.173], [2.177, 3.773, 7.45], [4.032, 5.609, 7.521], [5.764, 5.458, 2.472], [2.92, 0.348, 2.909], [6.11, 6.067, 3.789], [3.632, 1.261, 1.806], [6.802, 8.241, 2.879], [8.569, 6.611, 3.567], [0.461, 4.006, 4.495], [4.54, 8.611, 8.635], [2.661, 1.311, 8.068], [8.057, 6.661, 6.352], [5.156, 3.193, 3.129], [5.586, 7.7, 8.35], [4.404, 4.287, 4.093], [1.14, 2.954, 2.209], [1.893, 6.894, 2.286], [1.632, 0.802, 3.369], [7.317, 5.849, 0.127], [2.193, 2.304, 6.924], [7.67, 0.277, 6.814], [3.947, 6.412, 5.216], [4.78, 0.678, 1.063], [7.992, 4.377, 3.623], [3.407, 3.675, 1.402], [0.696, 6.949, 6.283], [5.659, 4.082, 0.533], [1.285, 3.803, 8.694], [4.908, 1.041, 4.475], [3.402, 7.979, 6.537], [6.946, 2.532, 6.307], [6.983, 2.103, 4.794], [6.304, 5.022, 8.37], [4.686, 7.645, 5.827], [1.079, 8.253, 6.018], [2.649, 0.617, 4.456], [6.916, 1.612, 0.118], [6.649, 1.062, 2.594], [2.057, 3.025, 1.036], [0.267, 0.601, 6.352], [0.684, 2.51, 4.598], [1.442, 6.229, 3.69], [3.066, 7.626, 2.929], [4.422, 3.232, 6.613], [5.53, 5.717, 7.222]], "H": [[3.88, 6.046, 8.5], [1.786, 7.939, 8.684], [0.635, 0.519, 0.234], [5.69, 1.012, 7.144], [0.073, 7.664, 8.523], [7.943, 8.397, 4.733]]}}, "run_times": ["melt and quenches on learned NEPs in LAMMPS, and an anneal on PET-MAD-S 1.6, 6 runs (102 to 103 atoms): 7,779 to 8,349 s each on 4 vCPUs (AMD EPYC).", "r²SCAN+rVV10 relaxation in VASP, 6 runs (102 to 103 atoms): 269 to 588 s each on 16 vCPUs (AMD EPYC, Intel Xeon).", "a step, with no result, 4 runs: 28 to 49 s each on 16 vCPUs (AMD EPYC, Intel Xeon).", "r²SCAN+rVV10 elastic constants in VASP, 6 runs (102 to 103 atoms): 452 to 899 s each on 16 vCPUs (AMD EPYC).", "HSE06 levels in VASP, 4 runs (102 to 103 atoms): 66 to 415 s each on 16 vCPUs (AMD EPYC).", "r²SCAN optical spectrum in VASP, 4 runs (102 to 103 atoms): 176 to 374 s each on 16 vCPUs (AMD EPYC, Intel Xeon)."]}